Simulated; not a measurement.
{"material": "amorphous Al₆₂Y₂₁Hf₁₇ oxide", "nominal_atomic_percent": {"Al": 23.98, "Hf": 6.58, "O": 61.32, "Y": 8.12}, "how_its_cells_were_made": "The learned potential PET-MAD-S 1.6 cooled 6 melts of about 100 atoms (starting temperature 3200 to 4000 K) at 70 to 87 K/ps, with its pressure corrected to DFT's, to 45% of their starting temperature, and then to 300 K in a few ps. VASP, in r²SCAN+rVV10 without spin, then relaxed each glass's atoms and volume at 0 K. Springs kept the hot anions from pairing. So fast a quench leaves more disorder than a real glass has, and the composition may really crystallise or unmix.", "cells": 6, "density": {"method": "The volume that VASP's r²SCAN+rVV10 gave after the learned potential's quench.", "known_error": "It was 4% from the measured density (root mean square) in 45 oxide glasses and dense films.", "g_per_cm3": 4.95}, "thermal_conductivity": {"method": "Calculated by the harmonic theory of Allen and Feldman, in r²SCAN+rVV10 without spin, by our plane-wave PAW DFT code. That relaxed each cell's atoms again at its volume, to 0.003 eV/Å, and found its force constants by perturbation theory, at 500 eV and Γ. They were interpolated to 4×4×4 wavevectors, with the long-ranged forces of the Born charges. A mode's diffusivity sums its couplings to the others by the heat flux, and we gave that sum's delta function a Gaussian's standard deviation of 1.3 to 1.4 meV, which is four spacings of the lower half of the modes. The modes have Bose–Einstein statistics, and the structure is frozen at every temperature. Anharmonicity, the long free paths of sound waves, any electrons' heat and a film's interfaces are left out.", "known_error": "It usually reads low, and it failed its check on films. For about 55 bulk oxide glasses at room temperature, it gave a median 0.8 of the measured value, and 0.65 to 1.1 for eight in ten. About a quarter of those were measured as diffusivities, which we multiplied by our own heat capacities. For 19 oxide and nitride films the median was 0.8 too, but that range was 0.5 to 1.6, and it predicted the changes between one laboratory's films no better than assuming none. In–Zn and In–Ga–Zn oxides read 0.45 to 0.75, and no oxide of Hf or Zr could be checked. Other temperatures are nearly unchecked, and the cold values can be much lower still, as Si₃N₄'s was at 100 K.", "numerical_tests": "In tests on three to fourteen oxide cells each, other k-points, a higher cutoff or HSE06 moved the value at 300 K by under 2%. Twice the atoms moved Al₂O₃'s by 2%, and SiO₂'s by −1 ± 8%. VASP's force constants, with our own sum, agreed within 3% in two cells.", "at_300_k_w_per_m_k": 0.992, "its_standard_error_over_the_cells": 0.02, "by_cell_at_300_k_w_per_m_k": {"1": 0.941, "2": 1.03, "3": 1.01, "4": 0.941, "5": 1.04, "6": 0.985}, "thermal_diffusivity_at_300_k_mm2_per_s": 0.407, "by_temperature_w_per_m_k": {"100 K": 0.422, "150 K": 0.628, "200 K": 0.787, "250 K": 0.905, "300 K": 0.992, "400 K": 1.1, "500 K": 1.17, "600 K": 1.21}}, "minimum_thermal_conductivity": {"method": "Cahill and Pohl's formula, for comparison, with the speeds of sound from Voigt's averages of VASP's r²SCAN+rVV10 elastic constants. For those a learned potential proposed how the ions follow a strain.", "known_error": "For about 75 oxides and nitrides, the value at 300 K was a median 1.0 times the measured one, and 0.7 to 1.6 for eight in ten. Such cells' Young's moduli average about a fifth under the measured ones, so the speeds are probably a tenth low.", "longitudinal_and_transverse_speeds_km_per_s": [6.25, 3.3], "at_300_k_w_per_m_k": 1.2, "at_high_temperature_w_per_m_k": 1.4}, "thermodynamics": {"method": "Our harmonic sums over the same r²SCAN+rVV10 modes of our DFT code, at constant volume.", "known_error": "They weren't checked against measurements. They leave out anharmonicity, expansion, the glass transition and the configurational entropy.", "heat_capacity_j_per_g_k": {"100 K": 0.172, "150 K": 0.278, "200 K": 0.367, "250 K": 0.437, "300 K": 0.492, "400 K": 0.565, "500 K": 0.608, "600 K": 0.635}, "vibrational_entropy_at_300_k_j_per_k_and_mole_of_atoms": 16.3, "zero_point_energy_mev_per_atom": 80.2}, "vibrations": {"method": "Our sums over the same harmonic r²SCAN+rVV10 modes and Allen–Feldman diffusivities of our DFT code, with the cells pooled. A participation ratio is 1 where all atoms share a mode's energy equally.", "known_error": "They weren't checked against measurements. In four cells of various glasses, VASP's wavenumbers agreed within about 5 cm⁻¹ (root mean square). So small a cell describes the lowest band poorly, and overstates a localised mode's participation ratio.", "columns": ["per cent of the modes", "their mean diffusivity in mm²/s", "per cent of the conductivity at 300 K", "their mean participation ratio at Γ", "per cent of the infrared intensity at Γ, by the Born charges of every cell"], "by_wavenumber_per_cm": {"0 to 100": [5.5, 0.696, 13.4, 0.17, 0.7], "100 to 200": [14.4, 0.469, 22.8, 0.29, 4.6], "200 to 300": [14.9, 0.429, 20.1, 0.45, 9.0], "300 to 400": [14.4, 0.389, 15.8, 0.45, 13.3], "400 to 500": [13.2, 0.373, 12.0, 0.4, 16.2], "500 to 600": [11.0, 0.307, 6.9, 0.35, 16.4], "600 to 700": [9.7, 0.266, 4.3, 0.3, 16.9], "700 to 800": [8.7, 0.246, 2.9, 0.24, 11.9], "800 to 900": [6.2, 0.224, 1.5, 0.16, 8.4], "900 to 1000": [1.7, 0.174, 0.3, 0.07, 2.3], "1000 to 1100": [0.1, 0.027, 0.0, 0.02, 0.2]}}, "dielectric_response": {"method": "Perturbation theory in r²SCAN+rVV10 by our DFT code, on a shifted 2×2×2 mesh, with the ions' part from the harmonic modes at Γ. One soft mode can dominate that part in a cell, so these are medians over every cell.", "known_error": "These weren't themselves checked against measurements. In 356 oxide cells both constants were a median 2% above those of a method in VASP, whose static constant erred by about 25% against measured oxides. That one was 1.6 to 1.8 times too high for five of nine films with much La or Zr, and only 0.4 to 0.6 of the four highest measured constants, those of Nb₂O₅, SrTa₂O₆, LaLuO₃ and a bismuth borate.", "electronic_dielectric_constant": 3.39, "static_dielectric_constant": 12.8, "mean_born_charges_e": {"Al": 2.81, "Hf": 4.59, "O": -2.09, "Y": 3.71}}, "run_times": ["r²SCAN+rVV10 relaxation, perturbation theory with a field and Allen–Feldman sums in our DFT code, 6 runs (98 to 101 atoms): 407 to 552 s each on 16 vCPUs (AMD EPYC)."]}